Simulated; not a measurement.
{"formula": "V2CrIrN", "space_group": "P4/mmm", "property": "Mössbauer parameters", "of": {"nucleus": "193Ir"}, "method": {"name": "r²SCAN", "program": "dft", "known_error": "These runs use the DFT code's usual PAW data, as the ground state did."}, "notes": ["The hyperfine field rests on the calculated magnetic order, leaves out its orbital and dipolar parts, which can be as large, and isn't given as a value. It has hardly been tested at this nucleus, and may be several times off.", "Spin–orbit coupling is left out, which can move the gradients at and beside Ir. In our tests it moved some heavy elements' by next to nothing, and Bi's in Bi₂Se₃ by over half.", "The gradients are those of the magnetic state, whose order, uneven filling of the orbitals or slight distortion can give a site a gradient or an asymmetry that the structure's symmetry forbids.", "A range runs over a site's atoms, which the magnetic state makes differ.", "The remaining notes are on the crystal's structure and ground state.", "r²SCAN can give a metal moments that are too large, or that the real one lacks, and can choose the wrong order.", "r²SCAN puts the magnetic metals Cr, Fe and Co too low in energy beside many of their compounds, so this crystal's energy above the hull may be too high."], "caution": "The crystal's structure or ground state is in some doubt; see the notes after the results.", "values": {"sites": {"Ir": {"isomer_shift_mm_per_s": {"from": 1.2, "to": 1.27}, "quadrupole_splitting_mm_per_s": {"from": -0.45, "to": 0.03}, "Vzz_1e21_V_per_m2": {"from": -2.89, "to": 0.16}, "asymmetry": {"from": 0.19, "to": 0.53}, "contact_hyperfine_field_T": null}}}, "structure": {"cell": {"a": 3.903, "c": 3.861}, "sites": [["V", "2e", 0, 0.5, 0.5], ["Cr", "1a", 0, 0, 0], ["Ir", "1c", 0.5, 0.5, 0], ["N", "1b", 0, 0, 0.5]], "relaxed_in": "r²SCAN", "starting_structure": "a calculated one from the Alexandria database"}, "ground_state": {"method": "r²SCAN", "program": "dft", "energy_above_hull_meV_per_atom": 102, "magnetic_order": "ferrimagnetic", "kind_of_order_is_decided_in_this_method": false}, "notes_on_the_results": {"notes": ["The parameters are for atoms at rest. Velocities are for the γ ray of 73 keV. The splitting has the sign of eQVzz, for the ground level's tabulated quadrupole moment Q of +751 mb (Stone, IAEA, INDC(NDS)-0833, 2021).", "At Ir the calculation gives a contact hyperfine field of −23.8 to +10.3 T, counted as positive along the crystal's net spin moment.", "By Löwdin's projections in the DFT code, Ir's d orbitals hold 8.00 electrons, and dxy + dx²−y² − (dxz + dyz)/2 − dz² is −0.01, with z along the axis of Vzz. These counts move charge from anions to cations, so they compare only between sites with like neighbours, and to about 0.03 electron. A positive imbalance makes Vzz more positive, but uneven p orbitals, which aren't counted, often outweigh it.", "The isomer shift is against Ir metal, from the density at the nucleus by a straight line that is fitted to the measured shifts of 7 sites. So few sites make the known error itself unsure, and five of them are complex ions, which we calculated in salts of our own choice.", "The remaining notes are on the crystal's structure and ground state.", "The magnetic order is undecided, since the lowest states are too close to rank with confidence.", "In its magnetic order, a distortion shifts atoms by up to 0.09 Å, which is averaged out in the structure that is given."]}, "run_times": {"this_property": ["r²SCAN single point with electric field gradients (20 atoms, 768 k-points, spin-polarised): 2.8 min on 16 vCPUs (Intel Xeon).", "r²SCAN single point with electric field gradients on a coarser k-mesh as a check (20 atoms, 400 k-points, spin-polarised): 2.9 min on 16 vCPUs (Intel Xeon).", "r²SCAN single point (20 atoms, 512 k-points, spin-polarised): 3.4 min on 16 vCPUs (Intel Xeon).", "Together these used 2.4 vCPU-hours."]}}